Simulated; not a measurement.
{"formula": "PdPt3", "space_group": "I4/mmm", "property": "magnetic ordering temperature, exchange couplings and magnons", "method": {"name": "r²SCAN linear response, with a classical Monte Carlo", "program": "The DFT code and UppASD 6.0.2"}, "notes": ["The spins are turned slightly, with all the electrons free to relax, and the energy is mapped on E = −Σ J e·e over pairs of unit vectors, so a positive J favours parallel spins.", "The Curie–Weiss temperature is much rougher than an ordering temperature, and can have the wrong sign where couplings compete.", "A coupling's neighbours are the number of such pairs that an atom of its first site has, on average.", "An element's sites are numbered as they come in the structure.", "The values leave out spin–orbit coupling."], "caution": "Some of these results are doubtful; see the notes after them.", "values": {"curie_temperature_K": 233, "mean_field_temperature_K": 295, "curie_weiss_temperature_K": 295, "model_keeps_the_order": true, "magnon_bandwidth_meV": 668, "mean_spins_with_what_they_induce_μB": {"Pd": 0.26, "Pt1": 0.42, "Pt2": 0.33}, "chief_couplings": [{"pair": "Pd–Pt2", "distance_Å": 2.78, "neighbours": 8, "J_meV": 3.2}, {"pair": "Pt1–Pt2", "distance_Å": 2.78, "neighbours": 8, "J_meV": 9.2}, {"pair": "Pt1–Pt2", "distance_Å": 4.82, "neighbours": 16, "J_meV": 0.42}, {"pair": "Pd–Pt1", "distance_Å": 2.78, "neighbours": 4, "J_meV": 4.2}, {"pair": "Pd–Pt1", "distance_Å": 3.92, "neighbours": 2, "J_meV": -1.0}, {"pair": "Pt2–Pt2", "distance_Å": 2.78, "neighbours": 4, "J_meV": 5.4}, {"pair": "Pt2–Pt2", "distance_Å": 3.93, "neighbours": 4, "J_meV": -0.9}, {"pair": "Pt2–Pt2", "distance_Å": 3.93, "neighbours": 2, "J_meV": -0.2}, {"pair": "Pt2–Pt2", "distance_Å": 5.56, "neighbours": 4, "J_meV": 1.5}, {"pair": "Pt2–Pt2", "distance_Å": 5.56, "neighbours": 4, "J_meV": 0.5}, {"pair": "Pt2–Pt2", "distance_Å": 5.56, "neighbours": 4, "J_meV": 0.1}, {"pair": "Pt1–Pt1", "distance_Å": 5.57, "neighbours": 4, "J_meV": 1.8}]}, "structure": {"cell": {"a": 3.936, "c": 7.845}, "sites": [["Pd", "2a", 0, 0, 0], ["Pt", "2b", 0, 0, 0.5], ["Pt", "4d", 0, 0.5, 0.25]], "relaxed_in": "r²SCAN", "starting_structure": "a calculated one from the Materials Project"}, "ground_state": {"method": "r²SCAN", "program": "dft", "energy_above_hull_meV_per_atom": 0, "magnetic_order": "ferromagnetic"}, "notes_on_the_results": {"notes": ["In this calculation it is a metal.", "All of one atom's couplings add up to: Pd +51.9, Pt1 +97.8, Pt2 +72.3 meV. The model fades them out between 12 and 24 Å, and each sum is of the faded ones, though the chief couplings are given whole.", "In the model this order is stable against every small turn, so no spiral, canting or other order lies lower.", "Moments this small change their size as they turn, which the model leaves out, so the temperatures may be wrong by a factor of two or more. Couplings that oppose this order cancel 35% of those that favour it. The Monte Carlo's figure is sensitive to errors in that share.", "The magnons are from linear spin-wave theory without anisotropy, and the stiffness D of ħω = Dq² is 608 meV Å². That is an exchange stiffness A of 5.4 pJ/m. But the long waves depend too much on distant couplings for that to be given as a value. The higher magnons would be broadened by the electrons' spin flips. The model holds these small moments at a fixed size, so its magnons may be far off.", "The response is on a k-mesh of 2,025 points, with a smearing of 0.1 eV.", "A metal's distant couplings converge slowly. In our test on 142 metals of up to 16 atoms, by the force theorem, a k-mesh 1.5 times as fine, with the couplings faded out by 36 Å, changed the mean-field temperature by a median 1%. It changed those stiffnesses and magnon speeds that we would give as values by a median 3%, and one in ten by over 14%, and it reversed the order's stability against small turns in 9 of the metals.", "The remaining notes are on the crystal's structure and ground state.", "DFT often gives a metal weak moments that the real one lacks, so this one's may not be real.", "The moments vanish in a run with spin–orbit coupling, so the magnetic order that is given may exist only without it."]}, "run_times": {"this_property": ["r²SCAN single point (4 atoms, 245 k-points, spin-polarised, light settings): 9 s on 4 vCPUs (AMD EPYC).", "r²SCAN single point with exchange couplings (4 atoms, 2,025 k-points, spin-polarised): 3.8 min on 8 vCPUs (Intel Xeon).", "UppASD, classical Heisenberg Monte Carlo temperature scan with the model's ground state and spin waves (4 spins and 7,608 couplings per cell, supercells of some thousands of spins): 15 min on 4 vCPUs (AMD EPYC).", "Together these used 91 vCPU-minutes."]}}